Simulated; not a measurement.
{"formula": "Ba(BF4)2", "space_group": "R-3m", "property": "effective masses", "method": {"name": "r²SCAN without spin–orbit coupling or phonons, as the bare bands' conductivity masses, averaged over each edge's carriers at 300 K", "program": "The DFT code and BoltzTraP2 26.3.1", "known_error": "We have no test on bands as narrow as its holes', whose masses depend strongly on the functional, and whose real carriers often hop as small polarons, while in our tests the electrons' masses of 12 semiconductors were 8% off HSE06's."}, "notes": ["A carrier's mass is the harmonic mean over directions.", "The distance to the next band is the least at one k-point, among the states within 0.1 eV of the edge.", "Coordinates of k are in the reciprocal axes of the conventional cell.", "The remaining notes are on the crystal's structure and ground state.", "The gap of a halide in r²SCAN is typically 25 to 35% too narrow, by our tests."], "caution": "The crystal's structure or ground state is in some doubt; see the notes after the results.", "values": {"electron_mass_mₑ": 0.61, "electron_masses_by_direction_mₑ": {"in the ab plane": 0.56, "along c": 0.72}, "electron_density_of_states_mass_mₑ": 0.6, "effective_density_of_conduction_states_at_300_K_per_cm3": 1.2e+19, "conduction_bottom_at": "Γ", "distance_to_the_next_conduction_band_eV": 0.58, "hole_mass_mₑ": 7.5, "hole_masses_by_direction_mₑ": {"in the ab plane": 8.1, "along c": 6.4}, "hole_density_of_states_mass_mₑ": 20, "effective_density_of_valence_states_at_300_K_per_cm3": 2.3e+21, "valence_top_at": "zone-boundary point k = (0.5, 0, 0.5)", "distance_to_the_next_valence_band_eV": 0.0}, "structure": {"cell": {"a": 5.208, "c": 17.874}, "sites": [["Ba", "3a", 0, 0, 0], ["B", "6c", 0, 0, 0.2298], ["F", "6c", 0, 0, 0.1525], ["F", "18h", 0.1456, 0.8544, 0.2581]], "relaxed_in": "r²SCAN", "starting_structure": "a calculated one from the Alexandria database"}, "ground_state": {"method": "r²SCAN", "program": "dft", "energy_above_hull_meV_per_atom": 14, "magnetic_order": "none"}, "notes_on_the_results": {"notes": ["The remaining notes are on the crystal's structure and ground state.", "The crystal's relaxation began in space group C2/m with 11 atoms in the primitive cell, and ended within 0.03 Å of the higher symmetry of space group R-3m.", "The crystal lies 14 meV per atom above another structure of this formula, a measured one (COD 2016138) in space group C2/m."]}, "run_times": {"this_property": ["r²SCAN single point with band energies, 2 runs (11 atoms, 75 k-points): 7 s (bands at 1 k-point) and 15 s (bands at 114 k-points) on 4 vCPUs (AMD EPYC).", "r²SCAN single point with band energies, 4 runs (11 atoms, 75 k-points): from 8 s (bands at 320 k-points) to 13 s (bands at 297 k-points) on 16 vCPUs (AMD EPYC), summing to 40 s.", "BoltzTraP2, band interpolation and Boltzmann transport (11 atoms, 7 bands, 594 irreducible k-points): 12 s on 4 vCPUs (Intel Xeon).", "Together these used 13 vCPU-minutes."]}}